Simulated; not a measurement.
{"formula": "KLuZnS3", "space_group": "Cmcm", "property": "relaxed structure and formation energy", "method": {"name": "r²SCAN", "program": "dft", "known_error": "On compounds other than oxides and halides in our tests, it missed measured formation enthalpies by 0.06 eV per atom and volumes by 1.6% on average. Its competing phases and elements may have used any of our builds. Put on one zero, their energies agreed within 0.13 meV per atom in nine of ten, but about one magnetic run in fifty ended in another state."}, "notes": ["A learned potential took the relaxation's first steps, and DFT finished it. No distortion of lower symmetry was looked for, except any that an order of spins or orbitals brings, so the crystal may be unstable against one.", "The hull is built from a list of measured and predicted phases of these elements, in the same method. Most of those were relaxed by a learned potential and then loosely by DFT, which in a few left the potential's cell as it was.", "A label such as S1 counts that element's sites, in the structure's order.", "Our list of phases has no other structure of this formula, so none was compared.", "The gap in r²SCAN is typically 20 to 30% too narrow, by our tests."], "structure": {"cell": {"a": 3.909, "b": 14.151, "c": 10.351}, "sites": [["K", "4c", 0, 0.2562, 0.25], ["Lu", "4a", 0, 0, 0], ["Zn", "4c", 0, 0.5378, 0.25], ["S", "4c", 0, 0.9389, 0.25], ["S", "8f", 0, 0.3777, 0.5612]], "relaxed_in": "r²SCAN", "before_relaxation": {"source": "a calculated one from the Open Quantum Materials Database", "space_group": "Cmcm", "cell": {"a": 3.911, "b": 14.26, "c": 10.348}, "sites": [["K", "4c", 0, 0.255, 0.25], ["Lu", "4a", 0, 0, 0], ["Zn", "4c", 0, 0.5371, 0.25], ["S", "4c", 0, 0.9375, 0.25], ["S", "8f", 0, 0.3781, 0.5601]]}}, "values": {"formation_energy_eV_per_atom": -1.725, "energy_above_hull_meV_per_atom": 28, "cohesive_energy_eV_per_atom": 4.31, "band_gap_eV": 3.1, "gap_is_direct": false, "least_direct_gap_eV": 3.2, "density_g_per_cm3": 4.36, "volume_Å3_per_atom": 23.86, "magnetic_order": "none", "dimensions_of_bonding": 3, "is_polar": false, "nearest_neighbours_Å": {"Zn–S": 2.29, "Lu–S": 2.69, "K–S": 3.24}, "neighbours": {"K": "8 S (2 at 3.24, 4 at 3.35 and 2 at 3.65 Å) and 2 Zn at 3.66 Å", "Lu": "6 S (4 at 2.69 and 2 at 2.73 Å) [LuS₆ octahedron, angles 87 to 93°]", "Zn": "4 S (2 at 2.29 and 2 at 2.40 Å) [ZnS₄ tetrahedron, angles 108 to 117°]", "S1": "2 Zn at 2.40 Å (109° apart), 2 Lu at 2.73 Å and 2 K at 3.24 Å", "S2": "1 Zn at 2.29 Å, 2 Lu at 2.69 Å and 3 K (2 at 3.35 and 1 at 3.65 Å)"}, "shortest_distances_of_other_pairs_Å": {"Lu–Zn": 3.29, "K–K": 3.91, "Lu–Lu": 3.91, "Zn–Zn": 3.91}, "lowest_mixture_of_other_formulas": [{"formula": "KLuS2", "space_group": "R-3m", "share_of_atoms": 0.667, "formation_energy_eV_per_atom": -2.138, "structure_is_from": "the Materials Project"}, {"formula": "ZnS", "space_group": "F-43m", "share_of_atoms": 0.333, "formation_energy_eV_per_atom": -0.982, "structure_is_from": "the Materials Project"}], "energy_above_that_mixture_meV_per_atom": 28}, "notes_on_the_results": {"notes": ["Through its 6 S, Lu shares edges with 2 Lu and 4 Zn, and corners with 2 Lu (Lu–S–Lu 143°). Through its 4 S, Zn shares edges with 4 Lu, and corners with 2 Zn (Zn–S–Zn 109°). That count leaves out K.", "The formation energy is relative to bcc K, hcp Lu (ferromagnetic in r²SCAN, unlike the real metal; the moments lower that metal by about 25 meV per Lu atom), hcp Zn and orthorhombic S₈.", "No moments survive from a start with parallel spins.", "The band gap is indirect, from Γ to the zone-boundary point k = (0, 1, 0). The least direct gap lies at the zone-boundary point k = (0, 1, 0). Here k is in the reciprocal axes of the conventional cell."]}, "run_times": {"relaxation_and_ground_state": ["The learned potential PET-MAD, first guess at the structure, which DFT may not use (12 atoms): 13 s on 4 vCPUs (AMD EPYC).", "r²SCAN single point, 2 runs (12 atoms): 11 s (48 k-points, spin-polarised) and 11 s (144 k-points) on 4 vCPUs (AMD EPYC).", "r²SCAN relaxation (12 atoms, 48 k-points, 5 steps): 10 s on 4 vCPUs (AMD EPYC).", "r²SCAN single point with band energies (12 atoms, 48 k-points, bands at 66 k-points): 13 s on 16 vCPUs (Intel Xeon).", "r²SCAN single point with band energies (12 atoms, 48 k-points, bands at 16 k-points): 20 s on 4 vCPUs (Intel Xeon).", "Together these used 7.8 vCPU-minutes."]}}